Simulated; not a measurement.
{"material": "amorphous Ta₇₀Si₂₀Ti₁₀ oxide", "family": "optical oxide films and glasses", "design": {"base": "Ta", "second": "Si", "second_percent": 20, "third": "Ti", "third_percent": 10, "fourth": null, "fourth_percent": 0}, "nominal_atomic_percent": {"O": 70.15, "Si": 5.97, "Ta": 20.9, "Ti": 2.99}, "method": "One cell of this glass, which learned potentials quenched from the melt and DFT then relaxed. One cell's values scatter about the glass's. Springs kept the hot anions from pairing. So fast a quench leaves more disorder than a real glass has, and the composition may really crystallise or unmix. VASP then calculated the cells in r²SCAN+rVV10 at one k-point, without spin. A cell counts as relaxed if no force is over 0.15 eV/Å. A learned potential proposes how the ions follow a strain or a field, and directions in which it slides are pinned. That can leave one cell's modulus a fifth too high. The moduli are Voigt's averages, an upper bound. Neighbours are counted within 1.32 times the cation's usual distance to its three nearest anions, and their means are over the cations. The mean bond length averages each kind of bond's median. The formation energy is from the elements' crystals and molecules, whose runs had their own cutoff and k-meshes, with no correction. The electrons' responses are plain r²SCAN's. The spectrum is of independent electrons on a finer mesh, with the empty bands raised by HSE06's shift. Tauc's line is fitted where α is 30,000 to 200,000 per cm, and no gap is given where it ends well below the cells' lowest transitions. The index is at 633 nm, from ε∞ in a finite field, with that spectrum's dispersion.", "check_against_measurements": {"summary": "Against measurements on dense films and bulk glasses of oxides and oxynitrides, this method's mean error, and its root-mean-square error in a change, were: density 1% low and 5% (45 cases); Young's modulus 18% low and 21% (29 cases); index 1% high and 3% (34 cases); dielectric constant κ 3% low and 37% (76 cases); Tauc gap 13% low and 23% (31 cases, and 1 with no value). Over amorphous materials of all sorts, they were 1% high and 2% for 50 bond lengths, and 1% high and 13% for 53 coordination numbers. No formation energy or thermal conductivity was compared.", "properties": {"density": {"bar": "met", "least_change_taken_as_resolved": "12%"}, "Young's modulus": {"bar": "missed, with an error in a change of 21% (23% among films), against a bar of 11% and 64% for predicting no change", "least_change_taken_as_resolved": "26%"}, "refractive index": {"bar": "missed, with an error in a change of 4.1% among films, against a bar of 3.5% and 19% for predicting no change", "least_change_taken_as_resolved": "7%"}, "dielectric constant κ": {"bar": "missed, with an error in a change of 37% (45% among films), against a bar of 15% and 90% for predicting no change", "least_change_taken_as_resolved": "57%"}, "Tauc gap": {"bar": "missed, with an error in a change of 23%, against a bar of 9% and 39% for predicting no change", "least_change_taken_as_resolved": "26%"}, "mean bond length": {"bar": "missed, with an error in a change of 2.7% among films, against a bar of 2% and 22% for predicting no change", "least_change_taken_as_resolved": "4%"}, "mean coordination number": {"bar": "missed, with an error in a change of 13% (15% among films), against a bar of 10% and 69% for predicting no change", "least_change_taken_as_resolved": "17%"}}}, "atoms_in_the_cell": {"O": 68, "Si": 6, "Ta": 20, "Ti": 3}, "density_g_per_cm3": 6.165, "youngs_modulus_gpa": 88.031, "mean_coordination": 5.241, "mean_bond_length_angstrom": 1.887, "formation_energy_ev_per_atom": -3.021, "static_dielectric_constant": 15.843, "refractive_index": 1.997, "tauc_gap_ev": 4.581, "bulk_modulus_gpa": 62.786, "shear_modulus_gpa": 34.759, "electronic_dielectric_constant": 3.835, "hse06_gap_between_levels_at_gamma_ev": 4.42, "failures": [], "structure_from_the_learned_potential": {"cubic_cell_side_angstrom": 11.118, "positions_angstrom": {"O": [[5.669, 2.551, 8.519], [5.801, 6.157, 3.777], [5.758, 5.23, 8.15], [9.089, 8.591, 2.772], [2.06, 6.011, 9.889], [0.736, 2.868, 6.17], [10.231, 8.539, 0.274], [6.297, 9.891, 8.776], [1.532, 10.56, 6.86], [3.567, 5.597, 2.295], [0.738, 2.318, 10.685], [9.773, 6.212, 10.415], [4.033, 0.829, 2.848], [8.19, 10.138, 0.888], [6.612, 7.649, 7.754], [1.9, 0.774, 1.587], [4.72, 9.307, 6.73], [7.702, 4.205, 3.112], [1.066, 7.083, 6.466], [0.348, 7.728, 9.04], [8.152, 2.663, 7.242], [9.965, 3.256, 9.076], [7.173, 4.264, 10.284], [4.883, 8.461, 10.34], [8.479, 9.398, 6.117], [3.87, 0.35, 7.793], [3.846, 6.882, 7.909], [1.541, 4.568, 1.007], [8.351, 1.857, 2.009], [3.496, 2.571, 6.228], [2.582, 3.223, 3.103], [4.587, 5.168, 10.866], [6.829, 4.45, 5.895], [5.54, 7.771, 1.682], [10.412, 1.295, 7.3], [8.532, 5.43, 8.312], [3.424, 2.543, 0.638], [6.786, 8.529, 3.95], [4.229, 8.443, 3.843], [10.768, 0.075, 4.626], [6.279, 0.407, 6.715], [1.71, 4.985, 7.562], [1.596, 1.707, 8.375], [1.793, 5.57, 4.278], [3.543, 3.655, 9.015], [10.412, 4.906, 3.545], [5.652, 2.474, 4.089], [1.877, 9.917, 3.415], [8.967, 8.387, 9.096], [4.208, 0.136, 5.094], [3.005, 7.608, 0.741], [0.003, 2.286, 2.453], [2.785, 8.922, 8.666], [4.14, 4.312, 4.514], [5.85, 0.792, 0.744], [9.432, 2.712, 4.721], [7.43, 1.589, 10.003], [8.588, 0.013, 8.352], [10.62, 10.504, 1.937], [4.038, 9.873, 1.515], [1.933, 1.204, 4.495], [3.246, 0.048, 10.36], [10.355, 7.503, 4.638], [0.518, 10.795, 9.423], [9.494, 4.009, 0.85], [10.189, 4.95, 6.289], [8.018, 6.75, 5.577], [9.632, 0.942, 10.8]], "Si": [[4.385, 8.451, 0.762], [4.775, 10.92, 6.576], [2.953, 4.797, 3.503], [10.177, 7.726, 9.997], [5.567, 7.681, 3.305], [9.538, 9.394, 1.462]], "Ta": [[9.878, 3.076, 6.436], [7.086, 1.454, 8.135], [9.004, 4.503, 10.177], [7.243, 5.893, 7.164], [1.487, 2.676, 1.217], [3.971, 0.766, 0.857], [2.315, 10.768, 8.723], [4.84, 8.405, 8.412], [9.501, 3.497, 2.739], [2.969, 5.735, 0.411], [8.551, 8.265, 4.615], [3.766, 2.148, 4.366], [6.193, 4.329, 4.192], [10.754, 1.37, 9.425], [7.819, 0.85, 0.587], [1.893, 6.872, 8.199], [0.161, 6.01, 5.145], [7.93, 9.46, 7.995], [0.716, 0.806, 5.936], [2.433, 3.256, 7.639]], "Ti": [[5.376, 4.142, 9.476], [3.609, 10.116, 3.496], [0.688, 0.199, 2.979]]}}, "structure_relaxed_by_dft": {"cubic_cell_side_angstrom": 11.057, "positions_angstrom": {"O": [[5.462, 2.326, 8.819], [5.805, 6.152, 3.712], [5.691, 5.134, 8.112], [9.318, 8.47, 2.902], [2.052, 5.929, 9.661], [0.59, 2.916, 6.109], [10.241, 8.395, 0.373], [6.383, 10.197, 8.68], [1.52, 10.531, 6.718], [3.39, 5.72, 2.23], [0.662, 2.196, 10.558], [9.777, 6.068, 10.42], [4.054, 0.9, 2.756], [8.147, 9.953, 1.045], [6.613, 7.695, 7.885], [1.943, 0.765, 1.501], [4.858, 9.296, 6.596], [7.71, 4.224, 3.075], [1.105, 7.289, 6.408], [0.325, 7.715, 9.04], [7.935, 2.497, 7.383], [9.839, 3.152, 9.032], [7.056, 4.228, 10.276], [4.96, 8.59, 10.208], [8.559, 9.365, 6.207], [3.882, 0.33, 7.649], [3.878, 6.899, 7.831], [1.449, 4.548, 0.87], [8.321, 1.74, 2.167], [3.379, 2.636, 6.113], [2.601, 3.249, 2.967], [4.498, 5.118, 10.822], [6.885, 4.424, 5.891], [5.541, 7.745, 1.596], [10.296, 1.234, 7.194], [8.441, 5.408, 8.382], [3.394, 2.555, 0.479], [6.918, 8.498, 3.829], [4.334, 8.476, 3.786], [10.688, 0.066, 4.52], [6.259, 0.567, 6.559], [1.487, 5.108, 7.204], [1.576, 1.708, 8.228], [1.808, 5.477, 4.359], [3.436, 3.797, 8.744], [10.44, 4.701, 3.717], [5.671, 2.481, 4.083], [1.908, 9.888, 3.376], [8.892, 8.288, 9.206], [4.162, 0.191, 4.985], [3.009, 7.64, 0.528], [0.044, 2.221, 2.412], [2.746, 8.92, 8.519], [4.162, 4.324, 4.394], [5.842, 0.75, 0.72], [9.214, 2.584, 4.743], [7.516, 1.604, 10.091], [8.755, 0.006, 8.507], [10.618, 10.447, 1.886], [4.03, 9.852, 1.449], [1.894, 1.273, 4.399], [3.251, 0.052, 10.202], [10.237, 7.171, 4.874], [0.488, 10.691, 9.287], [9.416, 3.876, 0.9], [9.921, 4.838, 6.384], [7.82, 6.799, 5.642], [9.612, 0.777, 10.901]], "Si": [[4.405, 8.453, 0.671], [4.823, 10.914, 6.425], [2.927, 4.821, 3.437], [10.127, 7.599, 10.041], [5.65, 7.683, 3.228], [9.56, 9.275, 1.543]], "Ta": [[9.583, 2.964, 6.491], [6.878, 1.256, 8.319], [8.906, 4.389, 10.186], [7.172, 5.873, 7.214], [1.458, 2.657, 1.097], [3.957, 0.782, 0.767], [2.284, 10.832, 8.577], [4.814, 8.425, 8.295], [9.472, 3.404, 2.828], [2.859, 5.752, 0.314], [8.619, 8.201, 4.686], [3.767, 2.186, 4.249], [6.221, 4.334, 4.182], [10.506, 1.216, 9.365], [7.816, 0.752, 0.728], [1.874, 7.048, 8.102], [0.262, 5.758, 5.429], [8.011, 9.431, 8.048], [0.671, 0.842, 5.825], [2.259, 3.331, 7.443]], "Ti": [[5.251, 4.07, 9.467], [3.629, 10.097, 3.413], [0.718, 0.239, 2.909]]}}, "run_times": ["melt and quench on the learned potential PET-MAD-S 1.6 (with VASP's single points, to correct its pressure), 6 runs (97 to 104 atoms): 7,123 to 11,024 s each on 4 vCPUs (AMD EPYC).", "r²SCAN+rVV10 relaxation in VASP, 6 runs (97 to 104 atoms): 714 to 3,925 s each on 16 vCPUs (AMD EPYC).", "r²SCAN response to a field in VASP, 4 runs (97 to 104 atoms): 2,744 to 3,078 s each on 16 vCPUs (AMD EPYC).", "r²SCAN response to a field in VASP (again, by damped steps, as the Born charges had missed their sum rule), 2 runs (97 atoms): 3,798 to 6,361 s each on 16 vCPUs (AMD EPYC).", "r²SCAN+rVV10 force constants in VASP, 4 runs (97 to 104 atoms): 510 to 1,220 s each on 16 vCPUs (AMD EPYC, Intel Xeon).", "r²SCAN+rVV10 elastic constants in VASP, 6 runs (97 to 104 atoms): 1,099 to 1,867 s each on 16 vCPUs (AMD EPYC).", "HSE06 levels in VASP, 4 runs (97 to 104 atoms): 201 to 506 s each on 16 vCPUs (AMD EPYC, Intel Xeon).", "r²SCAN optical spectrum in VASP, 4 runs (97 to 104 atoms): 913 to 1,314 s each on 16 vCPUs (AMD EPYC)."]}